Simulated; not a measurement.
{"formula": "La2Ag3", "space_group": "I4/mmm", "property": "orbital make-up of the electronic states", "method": {"name": "r²SCAN, with Löwdin's projections of the states", "program": "our DFT code", "known_error": "In our tests on 61 crystals, our DFT code and VASP agreed within 0.05 eV on a centre and 1 point on a share nine times in ten, but another choice of orbitals often changes a share by 10 to 60% of itself, and typically moves a centre by 0.1 eV, or by 0.3 for an early metal's d and 0.7 for a metal's p."}, "notes": ["Our DFT code projects the states on free atoms' orbitals, made orthogonal by Löwdin's method, and our own script averages over energy, so counts and shares are approximate.", "A shell's centre is the mean energy of the middle 80% of its filled states, over all its element's atoms, and its marks are the means around their 10% and 90% points. Its count includes its share of the bonds, so a formally empty shell has one too.", "Energies are from the Fermi level, and states are counted down to −12 eV, or −17 for La 5d. A shell may have gaps between its marks, so its centre is a mean and needn't be a level. Weight in a distant band can pull a mark far out, and the centre too.", "Densities of states are of both spins, and are converged to about 5%, except beside narrow peaks and in dips. Those at the Fermi level are averaged over about 0.1 eV, so beside a steep edge they take in its tail.", "The rest of the states lies in shells that aren't named, such as most elements' outer s, or in no orbital, as between the atoms. Most metals' empty p shells aren't projected on, so their neighbours' counts and shares take in part of that weight.", "The d shell of La is wide enough to take in part of the neighbours' states, so its weight in the filled states and at the Fermi level can be too high.", "The f shell of La is empty in the free atom, so its count is mixed in from other states, and its weight in the filled states and at the Fermi level depends much on the projection."], "values": {"filled_shells": {"La 5d": {"electrons_per_atom": 2.3, "centre_eV": -1.85, "lower_mark_eV": -5.2, "upper_mark_eV": -0.2}, "La 4f": {"electrons_per_atom": 0.1, "centre_eV": -1.84, "lower_mark_eV": -5.2, "upper_mark_eV": -0.1}, "Ag 4d": {"electrons_per_atom": 9.7, "centre_eV": -5.04, "lower_mark_eV": -5.7, "upper_mark_eV": -4.4}}, "states_at_the_fermi_level_per_eV_per_atom": 0.76, "mean_states_per_eV_per_atom_in_ranges_from_the_fermi_level": {"−1.5 to 0 eV": 0.53, "−0.3 to 0 eV": 0.63, "0 to 0.3 eV": 0.78, "0 to 1.5 eV": 1.08}, "shares_at_the_fermi_level_percent": {"La 5d": 65, "La 4f": 7, "Ag 4d": 4, "the rest": 23}, "states_at_the_fermi_level_per_eV_per_atom_of_its_element": {"La 5d": 1.23, "La 4f": 0.13, "Ag 4d": 0.055}}, "structure": {"cell": {"a": 3.783, "c": 17.833}, "sites": [["La", "4e", 0, 0, 0.391], ["Ag", "2a", 0, 0, 0], ["Ag", "4e", 0, 0, 0.2132]], "relaxed_in": "r²SCAN", "starting_structure": "a calculated one from the Alexandria database"}, "ground_state": {"method": "r²SCAN", "program": "our DFT code", "energy_above_hull_meV_per_atom": 47, "magnetic_order": "none"}, "notes_on_the_results": {"notes": ["Within 1.5 eV of the Fermi level the density of states, per eV and atom and averaged over about 0.1 eV, is highest (2.10) at the upper end of that range. Within 1.5 eV of the Fermi level it is lowest (0.32) at −1.05 eV.", "The remaining notes are on the crystal's structure and ground state.", "Another structure of this formula, one from Alexandria in space group Cmcm, lies 28 meV per atom below the crystal."]}, "run_times": {"this_property": ["Our DFT code, r²SCAN single point with density of states (5 atoms, 10×10×10 k-mesh, 18×18×18 k-mesh for the density of states): 25 s on 16 vCPUs (Intel Xeon)."]}}